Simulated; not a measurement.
{"formula": "La8GeAs3Se4", "space_group": "R-3m", "property": "orbital make-up of the electronic states", "method": {"name": "r²SCAN+rVV10, with Löwdin's projections of the states", "program": "our DFT code", "known_error": "In our tests on 61 crystals, our DFT code and VASP agreed within 0.05 eV on a centre and 1 point on a share nine times in ten, but another choice of orbitals often changes a share by 10 to 60% of itself, and typically moves a centre by 0.1 eV, or by 0.3 for an early metal's d and 0.7 for a metal's p."}, "notes": ["Our DFT code projects the states on free atoms' orbitals, made orthogonal by Löwdin's method, and our own script averages over energy, so counts and shares are approximate.", "A shell's centre is the mean energy of the middle 80% of its filled states, over all its element's atoms, and its marks are the means around their 10% and 90% points. Its count includes its share of the bonds, so a formally empty shell has one too.", "Energies are from the Fermi level, and states are counted down to −12 eV, or −17 for La 5d, Ge 4s, Ge 4p, As 4s, As 4p and Se 4p. A shell may have gaps between its marks, so its centre is a mean and needn't be a level. Weight in a distant band can pull a mark far out, and the centre too.", "Densities of states are of both spins, and are converged to about 5%, except beside narrow peaks and in dips. Those at the Fermi level are averaged over about 0.1 eV, so beside a steep edge they take in its tail.", "The rest of the states lies in shells that aren't named, such as most elements' outer s, or in no orbital, as between the atoms. Most metals' empty p shells aren't projected on, so their neighbours' counts and shares take in part of that weight.", "The d shell of La is wide enough to take in part of the neighbours' states, so its weight in the filled states and at the Fermi level can be too high.", "The f shell of La is empty in the free atom, so its count is mixed in from other states, and its weight in the filled states and at the Fermi level depends much on the projection.", "These states are calculated without spin–orbit coupling, which would split Se 4p."], "values": {"filled_shells": {"La 5d": {"electrons_per_atom": 2.0, "centre_eV": null, "lower_mark_eV": null, "upper_mark_eV": -0.6}, "La 4f": {"electrons_per_atom": 0.2, "centre_eV": -2.24, "lower_mark_eV": -4.6, "upper_mark_eV": -0.3}, "Ge 4s": {"electrons_per_atom": 1.3, "centre_eV": -7.7, "lower_mark_eV": -7.7, "upper_mark_eV": -7.1}, "Ge 4p": {"electrons_per_atom": 3.0, "centre_eV": -1.39, "lower_mark_eV": -2.1, "upper_mark_eV": -1.1}, "As 4s": {"electrons_per_atom": 1.5, "centre_eV": -10.51, "lower_mark_eV": -10.6, "upper_mark_eV": -10.4}, "As 4p": {"electrons_per_atom": 3.8, "centre_eV": -2.52, "lower_mark_eV": -3.3, "upper_mark_eV": -2.1}, "Se 4p": {"electrons_per_atom": 4.5, "centre_eV": -4.15, "lower_mark_eV": -4.7, "upper_mark_eV": -3.2}}, "states_at_the_fermi_level_per_eV_per_atom": 0.36, "mean_states_per_eV_per_atom_in_ranges_from_the_fermi_level": {"−1.5 to 0 eV": 0.33, "−0.3 to 0 eV": 0.3, "0 to 0.3 eV": 0.4, "0 to 1.5 eV": 0.74}, "shares_at_the_fermi_level_percent": {"La 5d": 74, "La 4f": 12, "Se 4p": 4, "As 4p": 3, "Ge 4p": 2, "the rest": 4}, "states_at_the_fermi_level_per_eV_per_atom_of_its_element": {"La 5d": 0.53, "La 4f": 0.086, "Ge 4s": 0.001, "Ge 4p": 0.13, "As 4s": 0.001, "As 4p": 0.066, "Se 4p": 0.055}}, "structure": {"cell": {"a": 8.691, "c": 21.285}, "sites": [["La", "6c", 0, 0, 0.253], ["La", "18h", 0.1658, 0.8342, 0.0803], ["Ge", "3a", 0, 0, 0], ["As", "9e", 0.5, 0, 0], ["Se", "3b", 0, 0, 0.5], ["Se", "9d", 0.5, 0, 0.5]], "relaxed_in": "r²SCAN+rVV10", "starting_structure": "a calculated one from the Alexandria database"}, "ground_state": {"method": "r²SCAN+rVV10", "program": "our DFT code", "energy_above_hull_meV_per_atom": 1, "magnetic_order": "none"}, "notes_on_the_results": {"notes": ["Part of La 5d lies far down, among the s bands, which pull its lower mark down to −8.4 eV, and can pull its centre too, which comes out at −2.95 eV, so neither is given as a value.", "Within 1.5 eV of the Fermi level the density of states, per eV and atom and averaged over about 0.1 eV, is highest (1.43) at the upper end of that range. Within 1.5 eV of the Fermi level it is lowest (0.056) at −0.95 eV."]}, "run_times": {"this_property": ["Our DFT code, r²SCAN+rVV10 single point with density of states (16 atoms, 5×5×5 k-mesh, 10×10×10 k-mesh for the density of states): 69 s on 16 vCPUs (AMD EPYC)."]}}